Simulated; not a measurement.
{"material": "amorphous Al₄₀Si₃₀Mg₂₃P₇ oxide", "family": "silicate glasses and oxynitrides", "design": {"base": "Al", "second": "Si", "second_percent": 30, "third": "Mg", "third_percent": 23, "fourth": "P", "fourth_percent": 7, "nitrogen": 0}, "nominal_atomic_percent": {"Al": 15.36, "Mg": 8.83, "O": 61.61, "P": 2.69, "Si": 11.52}, "method": "One cell of this glass, which learned potentials quenched from the melt and DFT then relaxed. One cell's values scatter about the glass's. Springs kept the hot anions from pairing. So fast a quench leaves more disorder than a real glass has, and the composition may really crystallise or unmix. VASP then calculated the cells in r²SCAN+rVV10 at one k-point, without spin. A cell counts as relaxed if no force is over 0.15 eV/Å. A learned potential proposes how the ions follow a strain or a field, and directions in which it slides are pinned. That can leave one cell's modulus a fifth too high. The moduli are Voigt's averages, an upper bound. Neighbours are counted within 1.32 times the cation's usual distance to its three nearest anions, and their means are over the cations. The mean bond length averages each kind of bond's median. The formation energy is from the elements' crystals and molecules, whose runs had their own cutoff and k-meshes, with no correction. The electrons' responses are plain r²SCAN's. The spectrum is of independent electrons on a finer mesh, with the empty bands raised by HSE06's shift. Tauc's line is fitted where α is 30,000 to 200,000 per cm, and no gap is given where it ends well below the cells' lowest transitions. The index is at 633 nm, from ε∞ in a finite field, with that spectrum's dispersion.", "check_against_measurements": {"summary": "Against measurements on dense films and bulk glasses of oxides and oxynitrides, this method's mean error, and its root-mean-square error in a change, were: density 1% low and 5% (45 cases); Young's modulus 18% low and 21% (29 cases); index 1% high and 3% (34 cases); dielectric constant κ 3% low and 37% (76 cases); Tauc gap 13% low and 23% (31 cases, and 1 with no value). Over amorphous materials of all sorts, they were 1% high and 2% for 50 bond lengths, and 1% high and 13% for 53 coordination numbers. No formation energy or thermal conductivity was compared.", "properties": {"density": {"bar": "met", "least_change_taken_as_resolved": "12%"}, "Young's modulus": {"bar": "missed, with an error in a change of 21% (23% among films), against a bar of 11% and 64% for predicting no change", "least_change_taken_as_resolved": "26%"}, "refractive index": {"bar": "missed, with an error in a change of 4.1% among films, against a bar of 3.5% and 19% for predicting no change", "least_change_taken_as_resolved": "7%"}, "dielectric constant κ": {"bar": "missed, with an error in a change of 37% (45% among films), against a bar of 15% and 90% for predicting no change", "least_change_taken_as_resolved": "57%"}, "Tauc gap": {"bar": "missed, with an error in a change of 23%, against a bar of 9% and 39% for predicting no change", "least_change_taken_as_resolved": "26%"}, "mean bond length": {"bar": "missed, with an error in a change of 2.7% among films, against a bar of 2% and 22% for predicting no change", "least_change_taken_as_resolved": "4%"}, "mean coordination number": {"bar": "missed, with an error in a change of 13% (15% among films), against a bar of 10% and 69% for predicting no change", "least_change_taken_as_resolved": "17%"}}}, "atoms_in_the_cell": {"Al": 15, "Mg": 9, "O": 61, "P": 3, "Si": 11}, "density_g_per_cm3": 2.94, "youngs_modulus_gpa": 114.669, "mean_coordination": 4.447, "mean_bond_length_angstrom": 1.804, "formation_energy_ev_per_atom": -3.025, "bulk_modulus_gpa": 81.262, "shear_modulus_gpa": 45.33, "failures": [], "structure_from_the_learned_potential": {"cubic_cell_side_angstrom": 10.419, "positions_angstrom": {"Al": [[4.266, 3.647, 2.073], [4.336, 7.57, 10.239], [1.491, 8.603, 9.02], [2.85, 3.126, 6.348], [5.599, 0.079, 9.144], [8.406, 6.523, 2.739], [4.437, 6.722, 2.4], [3.115, 0.134, 7.511], [9.405, 1.248, 2.25], [9.508, 4.105, 7.412], [6.775, 8.593, 0.734], [7.673, 9.509, 3.196], [9.26, 7.779, 0.458], [4.84, 6.377, 6.961], [1.046, 1.674, 8.694]], "Mg": [[2.755, 0.113, 0.103], [6.023, 9.729, 6.123], [8.342, 1.855, 5.146], [0.941, 1.094, 4.516], [9.979, 7.024, 6.794], [0.066, 4.561, 9.906], [6.362, 4.714, 4.167], [6.34, 1.52, 1.438], [1.413, 6.743, 0.882]], "O": [[1.377, 7.481, 7.697], [7.992, 4.82, 2.585], [2.451, 1.797, 7.439], [10.117, 0.906, 6.13], [9.639, 3.09, 4.286], [4.768, 5.053, 2.967], [5.416, 3.193, 0.721], [9.54, 0.743, 0.606], [6.625, 10.068, 1.874], [5.891, 7.69, 6.402], [4.222, 2.564, 5.386], [8.085, 2.399, 1.903], [8.309, 4.245, 10.406], [1.662, 5.55, 9.644], [1.068, 7.476, 5.314], [0.106, 3.14, 8.472], [5.659, 4.863, 6.328], [5.592, 2.926, 8.297], [9.561, 8.995, 7.09], [9.855, 6.294, 1.312], [1.956, 9.865, 4.06], [3.33, 6.598, 1.026], [3.44, 6.744, 6.044], [9.505, 7.06, 3.943], [0.426, 8.214, 10.3], [1.625, 2.996, 5.09], [7.925, 3.431, 7.007], [8.795, 0.385, 3.607], [5.493, 0.492, 4.681], [2.764, 9.288, 6.435], [3.111, 8.702, 9.651], [8.211, 6.589, 6.291], [6.67, 5.202, 8.592], [9.319, 5.524, 8.533], [1.413, 7.76, 2.742], [4.388, 1.201, 9.921], [0.984, 5.25, 3.775], [6.592, 2.756, 4.64], [5.64, 8.887, 9.782], [8.184, 8.17, 2.008], [7.342, 8.879, 4.785], [4.177, 6.301, 8.729], [4.886, 2.186, 2.968], [1.659, 10.375, 8.706], [5.592, 7.391, 1.272], [7.781, 6.888, 10.256], [2.83, 9.65, 1.758], [10.418, 4.846, 6.142], [3.514, 3.808, 9.666], [6.888, 6.557, 3.982], [2.852, 4.538, 7.332], [1.576, 1.844, 0.028], [7.058, 0.936, 9.774], [4.881, 0.07, 7.569], [10.355, 3.598, 1.26], [9.45, 0.637, 8.495], [3.745, 8.042, 3.463], [7.768, 0.389, 6.635], [2.569, 3.387, 1.916], [0.715, 1.55, 2.564], [8.293, 9.15, 10.094]], "P": [[9.211, 0.018, 7.007], [5.274, 1.951, 4.466], [2.553, 8.935, 3.043]], "Si": [[6.485, 4.033, 7.466], [2.288, 7.771, 6.355], [4.754, 2.81, 9.697], [8.683, 3.849, 1.525], [7.957, 5.552, 9.461], [0.404, 4.057, 4.774], [0.637, 6.842, 3.901], [2.972, 5.107, 8.836], [8.558, 0.291, 9.875], [1.283, 2.591, 1.45], [7.182, 7.359, 5.39]]}}, "structure_relaxed_by_dft": {"cubic_cell_side_angstrom": 10.417, "positions_angstrom": {"Al": [[4.274, 3.641, 2.071], [4.339, 7.565, 10.24], [1.491, 8.6, 9.015], [2.847, 3.124, 6.339], [5.596, 0.076, 9.141], [8.404, 6.526, 2.747], [4.437, 6.709, 2.397], [3.115, 0.142, 7.511], [9.398, 1.256, 2.26], [9.508, 4.111, 7.402], [6.776, 8.589, 0.735], [7.656, 9.512, 3.201], [9.261, 7.78, 0.467], [4.84, 6.375, 6.963], [1.042, 1.673, 8.691]], "Mg": [[2.746, 0.11, 0.103], [6.022, 9.729, 6.121], [8.338, 1.871, 5.146], [0.968, 1.07, 4.525], [9.987, 7.028, 6.777], [0.059, 4.541, 9.894], [6.382, 4.71, 4.153], [6.336, 1.52, 1.443], [1.41, 6.733, 0.878]], "O": [[1.378, 7.475, 7.692], [7.971, 4.829, 2.584], [2.451, 1.803, 7.44], [10.114, 0.915, 6.122], [9.608, 3.123, 4.274], [4.778, 5.048, 2.964], [5.421, 3.187, 0.714], [9.531, 0.754, 0.614], [6.614, 10.066, 1.872], [5.895, 7.691, 6.418], [4.212, 2.556, 5.375], [8.076, 2.402, 1.91], [8.317, 4.249, 10.408], [1.65, 5.542, 9.641], [1.081, 7.477, 5.301], [0.096, 3.131, 8.46], [5.655, 4.865, 6.328], [5.589, 2.915, 8.285], [9.575, 8.998, 7.07], [9.85, 6.296, 1.332], [1.97, 9.855, 4.056], [3.327, 6.587, 1.026], [3.447, 6.749, 6.041], [9.504, 7.052, 3.957], [0.425, 8.206, 10.294], [1.611, 2.989, 5.089], [7.926, 3.437, 7.0], [8.775, 0.393, 3.612], [5.498, 0.494, 4.679], [2.754, 9.298, 6.432], [3.107, 8.693, 9.657], [8.211, 6.587, 6.31], [6.66, 5.192, 8.603], [9.315, 5.521, 8.531], [1.411, 7.767, 2.731], [4.38, 1.197, 9.914], [0.995, 5.248, 3.765], [6.586, 2.758, 4.645], [5.643, 8.882, 9.779], [8.182, 8.175, 2.018], [7.34, 8.878, 4.792], [4.171, 6.3, 8.726], [4.896, 2.183, 2.964], [1.657, 10.371, 8.702], [5.59, 7.389, 1.274], [7.78, 6.891, 10.264], [2.841, 9.649, 1.756], [0.006, 4.857, 6.138], [3.51, 3.806, 9.655], [6.887, 6.559, 3.992], [2.85, 4.542, 7.318], [1.565, 1.841, 0.027], [7.054, 0.936, 9.765], [4.879, 0.063, 7.567], [10.353, 3.596, 1.269], [9.458, 0.624, 8.492], [3.742, 8.031, 3.454], [7.77, 0.386, 6.639], [2.579, 3.372, 1.915], [0.71, 1.548, 2.579], [8.294, 9.149, 10.101]], "P": [[9.216, 0.02, 6.999], [5.272, 1.951, 4.465], [2.558, 8.93, 3.035]], "Si": [[6.481, 4.03, 7.463], [2.292, 7.775, 6.351], [4.75, 2.808, 9.686], [8.68, 3.853, 1.534], [7.953, 5.555, 9.46], [0.401, 4.062, 4.766], [0.641, 6.841, 3.891], [2.964, 5.107, 8.826], [8.557, 0.295, 9.873], [1.284, 2.584, 1.458], [7.184, 7.359, 5.402]]}}, "run_times": ["melt and quench on the learned potential PET-MAD-S 1.6 (with VASP's single points, to correct its pressure), 6 runs (97 to 102 atoms): 4,831 to 5,048 s each on 4 vCPUs (AMD EPYC).", "r²SCAN+rVV10 relaxation in VASP, 6 runs (97 to 102 atoms): 155 to 343 s each on 16 vCPUs (AMD EPYC, Intel Xeon).", "r²SCAN response to a field in VASP, 4 runs (97 to 102 atoms): 720 to 1,054 s each on 16 vCPUs (AMD EPYC).", "r²SCAN+rVV10 force constants in VASP, 4 runs (97 to 102 atoms): 371 to 606 s each on 16 vCPUs (AMD EPYC, Intel Xeon).", "r²SCAN+rVV10 elastic constants in VASP, 6 runs (97 to 102 atoms): 476 to 952 s each on 16 vCPUs (AMD EPYC, Intel Xeon).", "HSE06 levels in VASP, 4 runs (97 to 102 atoms): 89 to 146 s each on 16 vCPUs (AMD EPYC).", "r²SCAN optical spectrum in VASP, 4 runs (97 to 102 atoms): 361 to 949 s each on 16 vCPUs (AMD EPYC)."]}